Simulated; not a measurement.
{"title": "an adsorbed AlF taking F from the terrace, and leaving as AlF₂, on RuAl(110) with 1 F on the cell's terrace", "sort": "a metal adatom's uptake of a ligand, and its desorption", "process": "chemical etching, by neutral molecules or atoms in a vacuum, with no ions, light or solvent", "equation": "*AlF + *F → AlF₂(g)", "notation": "A star marks an atom or group that is bound to the metal, and (g) one molecule in the gas. The adatom is written with every ligand that touches it, whether or not that also touches the terrace.", "surface": "RuAl(110), with one Al adatom as *AlF, and 1 further F on the terrace in each cell (1.0 per nm²). A learned potential relaxed 240 arrangements, and DFT 3 of the lowest that have just those ligands on the adatom, a further F near it and a whole terrace. The lowest that kept those ligands and the terrace in DFT is used, and another form may be lower.", "series": [{"series": "A metal's adatom takes a ligand from the terrace and desorbs (the element that it takes: F; the atoms of that element that it already has: 1; its other ligands, which are O atoms: 0; the atoms of that element on the cell's terrace: 1)", "what_changes": "the metal and its face", "here": "Al on RuAl(110)"}, {"series": "A metal's adatom takes a ligand from the terrace and desorbs (the metal and its face: Al on RuAl(110); the atoms of that element that it already has: 1; its other ligands, which are O atoms: 0; the atoms of that element on the cell's terrace: 1)", "what_changes": "the element that it takes", "here": "F"}, {"series": "A metal's adatom takes a ligand from the terrace and desorbs (the metal and its face: Al on RuAl(110); the element that it takes: F; its other ligands, which are O atoms: 0; the atoms of that element on the cell's terrace: 1)", "what_changes": "the atoms of that element that it already has", "here": 1}, {"series": "A metal's adatom takes a ligand from the terrace and desorbs (the metal and its face: Al on RuAl(110); the element that it takes: F; the atoms of that element that it already has: 1; its other ligands, which are O atoms: 0)", "what_changes": "the atoms of that element on the cell's terrace", "here": 1}], "method": {"slab": "The slab was cut from the bulk crystal, with 4 atomic layers. The lowest 2 are held at the bulk's places. For this record DFT relaxed all but the 32 held atoms of the slab's 67 (Al₃₃Ru₃₂F₂), in a periodic cell of 11.91 by 10.31 Å at 125° (1.00 nm²) that is 22.5 Å high.", "dft": "Plane-wave PAW DFT, with a cutoff of 570 eV (around which the plane waves fade out), a 3×3 mesh of k-points centred on Γ, Gaussian smearing of 0.2 eV and a dipole correction. Each gas is one molecule in a box, at the same cutoff. Structures were converged on r²SCAN+rVV10's own forces, to 0.03 eV/Å unless a doubt says otherwise, by our optimiser, in which a learned potential only chooses the next point. Each energy is then a single point with a search for lower electronic states, magnetic ones included. The values in rev-vdW-DF2 and RPBE are such single points on r²SCAN+rVV10's structures, and not those methods' own minima or saddles. RPBE has no dispersion term, so can put a state that dispersion binds, as it does a large adsorbed molecule, far too high.", "search": "Paths were searched with the potential PET-MAD (PET-MAD-S 1.6, learned from r²SCAN without spin), with D3(BJ) added. From 2 choices of reacting atoms it relaxed 95 poses with the bonds half made, tried to climb from 2 of them to saddles, and drove the bonds from 10 other starts, and found 12 paths, repeats included. The choices were of these sorts: with F pulled along the terrace; with F pulled off the terrace. 3 of the lowest paths were then tried in DFT. The record gives the lowest, preferring those without side reactions. Each saddle has a negative curvature in DFT, and was followed down on both sides. A lower path, or another reaction altogether, may exist. Beside those counts, a second search from 22 new starts, with another learned potential, offered DFT one further path. Lastly, a learned potential tried 50 hops, turns and uptakes, in search of a lower route, with any minima that the terrace's symmetry or an exchange of like atoms relates taken as one. That gave none.", "zero_point_terms": "They are harmonic, from the vibrations of 9 atoms at and around the reacting bonds, with all the others held.", "warnings": "The optimiser's points go through the program's interface for dynamics, which can warn of a trajectory's energy whenever the search jumps to an unrelated structure. A real change of electronic state at a given structure shows against its single point, and is then listed as a doubt."}, "known_errors": ["This sort of step hasn't been checked against measurements. In a related check of 14 measured bonds of H, O, Cl and I atoms to metals, r²SCAN+rVV10 overbound by a mean 12% (28% in the four with a halogen), where RPBE erred by 5%.", "In 25 such steps whose site and path were searched again, from other seeds and harder, the barrier moved by a mean 0.09 eV (16%). It fell by 0.1 to 0.2 eV in four, and rose by 0.1 to 0.5 eV in six. ", "Energies are electronic ones, extrapolated to no smearing, with no zero-point, thermal or entropy terms and no spin–orbit coupling. They hold for this slab and coverage, and the slab's size wasn't varied for this case.", "The adatom stands for one that a step edge, an ion or earlier etching has supplied, and the cost of making it isn't included. Real metals often etch through a thicker reacted layer, or as dimers and trimers, which weren't calculated."], "doubts": ["The leaving molecule has an open shell, for which semilocal DFT without spin–orbit coupling is less sure. That bears only on the energies to the gas.", "Some of these results are doubtful; see the notes after them."], "reacting_bonds": {"mechanism_searched": "The adatom binds one more F, which may also stay bound to the terrace. The path ends at the adsorbed AlF₂, if that has a minimum, and the desorption is then given only as an energy.", "bonds_to_form": ["Al65–F67"], "bonds_free_to_break_or_stay": ["Al57–F67", "Ru52–F67", "Ru54–F67"]}, "outcome": "One saddle was found on the path. The step's largest rise is from the path's end to the products apart. At the path's end the new ligand is on 1 terrace atom.", "values": [{"quantity": "barrier", "definition": "The energy of the saddle less that of the surface before the step.", "eV": {"r²SCAN+rVV10": 0.09, "rev-vdW-DF2": 0.0, "RPBE": -0.04}, "agreement": "The slab's 2 methods with dispersion span 0.09 eV. RPBE, without dispersion, has the opposite sign to r²SCAN+rVV10.", "zero_point_term_to_add_eV": {"r²SCAN+rVV10": -0.01}}, {"quantity": "reverse barrier", "definition": "The energy of the saddle less that of the path's end.", "eV": {"r²SCAN+rVV10": 0.43, "rev-vdW-DF2": 0.46, "RPBE": 0.48}, "agreement": "The slab's 2 methods with dispersion span 0.03 eV, or 7% of r²SCAN+rVV10's value.", "zero_point_term_to_add_eV": {"r²SCAN+rVV10": -0.01}}, {"quantity": "largest rise", "definition": "Each method's own largest rise from one state to a later one, between the reactants and the products, among the states that it calculated. In r²SCAN+rVV10 it's from the path's end to the products apart.", "eV": {"r²SCAN+rVV10": 3.41, "rev-vdW-DF2": 3.17, "RPBE": 2.59}, "agreement": "The slab's 2 methods with dispersion span 0.24 eV, or 7% of r²SCAN+rVV10's value.", "zero_point_term_to_add_eV": {"r²SCAN+rVV10": -0.04}}, {"quantity": "reaction energy", "definition": "The energy of the products apart less that of the surface before the step. It's negative where the step releases energy. The surface after was relaxed from this path's end, and may not be in its lowest form.", "eV": {"r²SCAN+rVV10": 3.07, "rev-vdW-DF2": 2.71, "RPBE": 2.06}, "agreement": "The slab's 2 methods with dispersion agree on the sign, and span 0.36 eV, or 12% of r²SCAN+rVV10's value. RPBE, without dispersion, has the same sign as r²SCAN+rVV10.", "zero_point_term_to_add_eV": {"r²SCAN+rVV10": -0.04}}, {"quantity": "reaction energy before anything leaves", "definition": "The energy of the path's end less that of the surface before the step. The path's end may not be the adsorbed product's lowest form.", "eV": {"r²SCAN+rVV10": -0.34, "rev-vdW-DF2": -0.46, "RPBE": -0.53}, "agreement": "The slab's 2 methods with dispersion agree on the sign, and span 0.12 eV, or 35% of r²SCAN+rVV10's value. RPBE, without dispersion, has the same sign as r²SCAN+rVV10.", "zero_point_term_to_add_eV": {"r²SCAN+rVV10": 0.0}}, {"quantity": "desorption energy of what leaves", "definition": "The energy of the products apart less that of the path's end. It includes the surface's relaxation afterwards, and no barrier to it was searched for. The path's end may not be the adsorbed product's lowest form.", "eV": {"r²SCAN+rVV10": 3.41, "rev-vdW-DF2": 3.17, "RPBE": 2.59}, "agreement": "The slab's 2 methods with dispersion agree on the sign, and span 0.24 eV, or 7% of r²SCAN+rVV10's value. RPBE, without dispersion, has the same sign as r²SCAN+rVV10.", "zero_point_term_to_add_eV": {"r²SCAN+rVV10": -0.04}}], "rate_constants": {"about": "log₁₀ of rates in s⁻¹ over one saddle at one site, by harmonic transition-state theory. Each takes its method's energies, and r²SCAN+rVV10's quantum vibrations of the atoms that the zero-point terms cover, with those under 50 cm⁻¹ raised to that. The spread is that of the methods with dispersion. It isn't the whole error, since tunnelling, other paths, anharmonic motion and the other atoms' entropy are left out. None is given where a barrier is too low for the theory, or from a molecule that the method binds by under 3kT. They haven't been checked against measurements, and aren't rates of growth or etching.", "tables": [{"of": "From the surface before the step over the saddle. The products lie above this saddle, so the whole step can be far slower.", "rates": [{"celsius": 25, "log10_per_second": {"r²SCAN+rVV10": 11.5, "rev-vdW-DF2": null, "RPBE": null}}, {"celsius": 250, "log10_per_second": {"r²SCAN+rVV10": 12.1, "rev-vdW-DF2": null, "RPBE": null}}]}, {"of": "Backwards from the path's end over the saddle.", "rates": [{"celsius": 25, "log10_per_second": {"r²SCAN+rVV10": 5.6, "rev-vdW-DF2": 5.1, "RPBE": 4.8}, "spread_in_decades": 0.5}, {"celsius": 250, "log10_per_second": {"r²SCAN+rVV10": 8.8, "rev-vdW-DF2": 8.5, "RPBE": 8.3}, "spread_in_decades": 0.3}, {"celsius": 600, "log10_per_second": {"r²SCAN+rVV10": 10.5, "rev-vdW-DF2": 10.3, "RPBE": 10.2}, "spread_in_decades": 0.2}]}]}, "notes": ["A separate search found no form of the adsorbed product that lies more than 0.05 eV below the path's end in r²SCAN+rVV10.", "In rev-vdW-DF2 the atoms' moments differ much from r²SCAN+rVV10's in the surface before the step, the saddle, the path's end and the surface after the step.", "In RPBE the atoms' moments differ much from r²SCAN+rVV10's in the surface before the step, the saddle, the path's end and the surface after the step."], "states": {"about": "All of these are r²SCAN+rVV10's, unless a key names another method. An atom's number is its place in the cell, and a bonded neighbour is any atom within about 1.3 times the sum of the covalent radii, which at a saddle can be a mere contact. Energies count from the surface before the step, with any arriving gas far away. An imaginary wavenumber is from DFT's curvature along a direction that the optimiser's model gave, so its size is a lower limit. Atoms' moments are Hirshfeld's. Where a molecule has no bound empty level, its LUMO is a state of its box. A d band's centre is taken from 10 eV below the Fermi level to 5 eV above. The dipole is the whole cell's, and is positive where its positive end is on top.", "in_order": [{"state": "the surface before the step", "is": "a minimum", "energy_eV": 0.0, "lengths_Å": {"Al65–F67": 3.19, "Al57–F67": 1.79, "Ru52–F67": 2.39, "Ru54–F67": 2.38}, "bonded_neighbours_Å": {"Ru52": "F67 2.39, Al58 2.49, Al44 2.55, Al60 2.59, Al42 2.60, Al63 2.62, Al57 2.76, Ru54 2.85, Ru37 2.94, Ru36 2.99, Ru50 3.06", "Ru54": "F67 2.38, Al62 2.49, Al44 2.55, Al60 2.59, Al46 2.60, Al59 2.62, Al57 2.76, Ru52 2.85, Ru39 2.94, Ru38 2.99, Ru56 3.06", "Al57": "F67 1.79, Ru51 2.54, Ru49 2.54, Ru36 2.56, Ru38 2.56, Ru54 2.76, Ru52 2.76, Al65 2.78, Al41 2.85, Al59 2.96, Al63 2.96, Al44 3.16", "Al65": "F66 1.64, Ru51 2.45, Ru49 2.45, Al64 2.78, Al57 2.78", "F67": "Al57 1.79, Ru54 2.38, Ru52 2.39"}, "bader_charges_e": {"Ru52": -1.54, "Ru54": -1.54, "Al57": 2.14, "Al65": 1.97, "F67": -0.85}, "moments_muB": {"cell": 0.77, "Ru52": -0.39, "Ru54": -0.39, "Al57": 0.0, "Al65": 0.0, "F67": -0.02}, "work_function_eV": 5.48, "d_band_centres_from_the_fermi_level_eV": {"Ru52": -1.21, "Ru54": -1.21}, "cell's_moment_by_method_muB": {"r²SCAN+rVV10": 0.8, "rev-vdW-DF2": 0.0, "RPBE": 0.0}, "dipole_e_Å": -0.36}, {"state": "the path's start", "is": "a minimum", "energy_eV": 0.0, "lengths_Å": {"Al65–F67": 3.19, "Al57–F67": 1.79, "Ru52–F67": 2.38, "Ru54–F67": 2.38}}, {"state": "the saddle", "is": "a saddle", "energy_eV": 0.09, "lengths_Å": {"Al65–F67": 2.55, "Al57–F67": 1.77, "Ru52–F67": 2.72, "Ru54–F67": 2.74}, "angles_deg": {"Al57–F67–Al65": 74, "Ru52–F67–Al65": 131, "Ru54–F67–Al65": 130}, "imaginary_wavenumber_per_cm": 165, "bonded_neighbours_Å": {"Ru52": "Al58 2.50, Al44 2.55, Al60 2.58, Al42 2.60, Al63 2.62, Al57 2.68, Ru54 2.83, Ru37 2.93, Ru36 2.99, Ru50 3.08", "Ru54": "Al62 2.50, Al44 2.55, Al60 2.59, Al46 2.60, Al59 2.61, Al57 2.68, Ru52 2.83, Ru39 2.93, Ru38 2.99, Ru56 3.08", "Al57": "F67 1.77, Ru38 2.55, Ru36 2.55, Ru51 2.59, Ru49 2.59, Ru52 2.68, Ru54 2.68, Al65 2.69, Al41 2.89, Al59 2.97, Al63 2.97, Al44 3.08", "Al65": "F66 1.64, Ru49 2.47, Ru51 2.47, Al57 2.69, Al64 2.90", "F67": "Al57 1.77"}, "bader_charges_e": {"Ru52": -1.63, "Ru54": -1.64, "Al57": 2.17, "Al65": 2.04, "F67": -0.89}, "moments_muB": {"cell": 0.98, "Ru52": -0.31, "Ru54": -0.31, "Al57": 0.0, "Al65": 0.0, "F67": -0.01}, "work_function_eV": 5.54, "dipole_e_Å": -0.39}, {"state": "the path's end", "is": "a minimum", "energy_eV": -0.34, "lengths_Å": {"Al65–F67": 1.79, "Al57–F67": 1.96, "Ru52–F67": 3.45, "Ru54–F67": 3.45}, "bonded_neighbours_Å": {"Ru52": "Al58 2.54, Al44 2.56, Al42 2.57, Al60 2.59, Al63 2.59, Al57 2.59, Ru54 2.93, Ru37 2.94, Ru36 2.95, Ru50 3.02", "Ru54": "Al62 2.54, Al44 2.56, Al46 2.57, Al60 2.59, Al59 2.59, Al57 2.59, Ru52 2.93, Ru39 2.94, Ru38 2.95, Ru56 3.02", "Al57": "F67 1.96, Ru52 2.59, Ru54 2.59, Ru36 2.64, Ru38 2.64, Ru51 2.65, Ru49 2.65, Al65 2.68, Al59 2.99, Al63 2.99, Al41 3.06, Al44 3.08", "Al65": "F66 1.65, F67 1.79, Ru49 2.52, Ru51 2.52, Al57 2.68, Al64 2.96", "F67": "Al65 1.79, Al57 1.96"}, "bader_charges_e": {"Ru52": -1.83, "Ru54": -1.83, "Al57": 2.02, "Al65": 2.24, "F67": -0.96}, "moments_muB": {"cell": 0.8, "Ru52": -0.27, "Ru54": -0.27, "Al57": 0.01, "Al65": 0.0, "F67": 0.0}, "work_function_eV": 5.5, "dipole_e_Å": -0.37}, {"state": "the surface after the step", "is": "a minimum", "bonded_neighbours_Å": {"Ru52": "Al42 2.58, Al57 2.58, Al44 2.58, Al63 2.58, Al58 2.58, Al60 2.58, Ru36 2.97, Ru37 2.97, Ru50 2.98, Ru54 2.98", "Ru54": "Al57 2.58, Al46 2.58, Al44 2.58, Al59 2.58, Al62 2.58, Al60 2.58, Ru38 2.97, Ru39 2.97, Ru52 2.98, Ru56 2.98", "Al57": "Ru36 2.57, Ru38 2.57, Ru54 2.58, Ru52 2.58, Ru49 2.58, Ru51 2.58, Al44 2.97, Al41 2.97, Al63 2.98, Al59 2.98"}, "bader_charges_e": {"Ru52": -1.82, "Ru54": -1.83, "Al57": 1.72}, "moments_muB": {"cell": 0.0, "Ru52": -0.3, "Ru54": -0.3, "Al57": 0.01}, "work_function_eV": 4.83, "cell's_moment_by_method_muB": {"r²SCAN+rVV10": 0.0, "rev-vdW-DF2": 0.0, "RPBE": 0.0}, "dipole_e_Å": 0.0}, {"state": "the leaving gas", "is": "a molecule of AlF₂", "lengths_Å": {"Al65–F67": 1.64}, "bonded_neighbours_Å": {"Al65": "F67 1.64, F66 1.64", "F67": "Al65 1.64"}, "bader_charges_e": {"Al65": 1.78, "F67": -0.89}, "moments_muB": {"molecule": 1.0, "Al65": 0.87}, "homo_lumo_gap_eV": {"r²SCAN+rVV10": 2.51}}]}, "structures": {"about": "Positions in Å of the reacting groups and the atoms that hold them, with the vacuum along +z. The minima and saddles are r²SCAN+rVV10's. The slab is periodic in its plane, so two bonded atoms may be printed a cell apart.", "the path's start": "Ru49 2.87 4.15 12.34; Ru51 6.06 4.15 12.33; Ru52 3.04 8.49 12.30; Ru54 5.89 8.49 12.30; Al57 4.46 6.13 12.32; Al64 4.47 2.09 12.25; Al65 4.47 4.08 14.19; F66 4.47 4.02 15.84; F67 4.47 7.23 13.73", "the saddle": "Ru49 2.87 4.17 12.31; Ru51 6.06 4.17 12.32; Ru52 3.05 8.48 12.29; Ru54 5.88 8.48 12.28; Al57 4.47 6.21 12.30; Al64 4.47 2.13 12.28; Al65 4.46 4.30 14.19; F66 4.46 4.22 15.83; F67 4.44 6.84 13.95", "the path's end": "Ru49 2.90 4.19 12.28; Ru51 6.03 4.18 12.28; Ru52 3.00 8.45 12.27; Ru54 5.93 8.45 12.27; Al57 4.47 6.32 12.43; Al64 4.46 2.13 12.29; Al65 4.46 4.35 14.25; F66 4.47 3.70 15.76; F67 4.46 6.14 14.37"}, "notes_on_the_results": {"doubts": ["In r²SCAN+rVV10 this slab is slightly lower with weak magnetic moments, which may be an artefact of the functional."]}, "run_times": ["search for an adatom's site with the learned potential PET-MAD and D3(BJ), 2 runs (67 atoms): 350 to 538 s each on 16 vCPUs (AMD EPYC).", "r²SCAN+rVV10 relaxation, with the learned potential PET-MAD choosing the steps, 8 runs (64 to 67 atoms): 88 to 2,291 s each on 16 vCPUs (AMD EPYC, Intel Xeon).", "r²SCAN+rVV10 single point, with a search for lower electronic states, 11 runs (64 to 67 atoms): 700 to 2,725 s each on 16 vCPUs (AMD EPYC, AMD EPYC 9755, Intel Xeon).", "r²SCAN+rVV10 relaxations of a molecule in the DFT code, from several shapes and spins (3 atoms): 200 s on 8 vCPUs (AMD EPYC).", "search for the step's paths with the learned potential PET-MAD and D3(BJ) (67 atoms): 209 s on 16 vCPUs (AMD EPYC).", "starts for a second search with the learned potential PET-MAD and D3(BJ) (67 atoms): 129 s on 8 vCPUs (AMD EPYC).", "searches for saddles and their ends with a learned potential, and not DFT, 6 runs (67 atoms): 1 to 18 s each on one shared H100.", "single points on a second search's paths with the learned potential PET-MAD and D3(BJ) (67 atoms): 27 s on 4 vCPUs (AMD EPYC).", "r²SCAN+rVV10 search for saddles and their ends in the DFT code, with the learned potential PET-MAD choosing the steps (67 atoms): 2,685 s on 16 vCPUs (Intel Xeon).", "r²SCAN+rVV10 relaxation of a molecule in the DFT code, with the learned potential PET-MAD choosing the steps, 2 runs (3 atoms): 40 to 67 s each on 8 vCPUs (AMD EPYC).", "r²SCAN+rVV10 single point of a molecule in the DFT code, with a search for lower electronic states, 2 runs (3 atoms): 33 to 37 s each on 8 vCPUs (AMD EPYC).", "rev-vdW-DF2 single point of a molecule in the DFT code, with a search for lower electronic states (3 atoms): 21 s on 8 vCPUs (AMD EPYC).", "RPBE single point of a molecule in the DFT code, with a search for lower electronic states (3 atoms): 15 s on 8 vCPUs (AMD EPYC).", "rev-vdW-DF2 single point, with a search for lower electronic states, 2 runs (67 atoms): 146 to 179 s each on 16 vCPUs (AMD EPYC).", "RPBE single point, with a search for lower electronic states, 2 runs (67 atoms): 166 to 180 s each on 16 vCPUs (AMD EPYC).", "rev-vdW-DF2 single points on 3 structures in the DFT code, with a search for lower electronic states (67 atoms): 520 s on 16 vCPUs (AMD EPYC).", "RPBE single points on 3 structures in the DFT code, with a search for lower electronic states (67 atoms): 984 s on 16 vCPUs (Intel Xeon).", "r²SCAN+rVV10 force constants by finite differences in the DFT code, 4 runs (64 to 67 atoms): 2,247 to 4,100 s each on 16 vCPUs (AMD EPYC, Intel Xeon).", "r²SCAN+rVV10 force constants by finite differences in the DFT code (3 atoms): 204 s on 8 vCPUs (Intel Xeon).", "relaxations with a learned potential, and not DFT (67 atoms): 1 s on one shared H100."]}